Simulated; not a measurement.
{"reaction": "Zn(acac)2(NMe3) → Zn(acac)2 + NMe3", "what": "Loss of NMe3 from bis(acetylacetonato)(trimethylamine)zinc as a neutral molecule, in the gas", "ligands": {"acac": "acetylacetonato", "NMe3": "trimethylamine"}, "about": "Each species is calculated as one uncharged molecule in vacuum, in its lowest form found, whatever its form in a real solid, liquid or vapour. Molecules are chosen to fill series, and some have never been made.", "series": ["Loss of L from Zn(acac)2L as a neutral molecule, in the gas", "Loss of NMe3 from Zn(NMe3)Z2 as a neutral molecule, in the gas"], "method": {"program": "The DFT code, in Gaussian basis sets, with all electrons and scalar relativity (X2C).", "structures": "Shapes, conformers and spins were searched with the learned potential OrbMol-v2. The lowest few of each spin were then relaxed in PBE0-D3(BJ), which also gave the harmonic vibrations. That used x2c-TZVPPall on C and H, and the energies' basis on other atoms.", "energies": "Single points on those structures, each with a search for lower electronic states, in x2c-TZVPPall (quadruple zeta from K on) with added diffuse functions, and with no counterpoise correction. Open shells are unrestricted, and so is a singlet where that lowers it. Each species has the spin that is lowest in ωB97M-V, which is the main method. ωB97M(2) is a double hybrid.", "thermal_terms": "An ideal gas at 1 bar, of rigid rotors with PBE0-D3(BJ)'s unscaled harmonic vibrations. The entropy of modes under about 100 cm⁻¹ is damped by Grimme's formula. Only one conformer counts, so entropies and free energies of floppy molecules are rough. All the methods share these terms, and the spin–orbit shift.", "charges_and_bond_orders": "Intrinsic charges and spin populations come from the DFT code's own form of intrinsic atomic orbitals, and bond orders are Wiberg–Mayer indices in similar orbitals.", "spin_orbit_coupling": "Only degenerate radicals' first-order lowering is counted, from their PBE0 orbitals, or for a free atom from the DFT code's built-in PBE atom."}, "check_against_measurements": "This reaction counts as unchecked, as the check had too few cases like it. On 25 measured binding enthalpies of neutral ligands (mostly CO on transition metals, and amines and ethers on group 13), ωB97M-V is off by a mean of 13 kJ/mol (12%), and misses the marks that were set beforehand.", "check_of_the_search": "Of 139 random reactions that were searched again, with 2.5 times the effort and other random starts, 0 of 263 species and 2 of 32 saddles came out over 4 kJ/mol lower. The largest fall in a barrier was 41 kJ/mol (13%). The reaction enthalpies moved by a mean of 0.1 kJ/mol (0.04%). That leaves out 1 whose repeat hadn't ended.", "products_less_reactants": {"enthalpy_at_298_K_kJ_per_mol": {"ωB97M-V": 52.8, "PBE0-D3(BJ)": 43.2, "r²SCAN-D4": 49.1, "ωB97M(2)": 53.3}, "agreement": "The 4 values agree on its sign. They span 10 kJ/mol, or 19% of ωB97M-V's.", "its_parts_kJ_per_mol": {"ωB97M-V electronic energy": 59.9, "spin–orbit shift": 0.0, "PBE0-D3(BJ) zero-point energy": -5.4, "heating to 298 K": -1.8}, "PBE0-D3(BJ)_entropy_at_298_K_J_per_mol_K": 151, "ωB97M-V_Gibbs_energy_at_1_bar_kJ_per_mol": {"298 K": 8, "500 K": -25, "700 K": -58}, "D3(BJ)_dispersion's_part_of_PBE0's_value_kJ_per_mol": 28.8}, "the_broken_bond_in_PBE0-D3(BJ)": {"ligand": "NMe3", "distances_Å": {"Zn–N": 2.146}, "bond_order": 0.15, "relaxed_force_constant_N_per_m": 75, "ligand's_intrinsic_charge_e": 0.07, "ligand's_Bader_charge_e": 0.11, "electronic_energy_to_part_the_unrelaxed_fragments_kJ_per_mol": 123, "their_relaxation_afterwards_kJ_per_mol": {"the rest": -70, "the ligand": -3}}, "ceilings_on_the_rate": {"method": "A rough ceiling, as no path was searched: the equilibrium constant, times the rate at which the two products would rejoin if every collision of hard spheres 5 Å across did so, and at most kT/h. A barrier to rejoining, a change of spin or the need to line up makes the real rate lower, perhaps by powers of ten. It's the forward rate alone, in the high-pressure limit, so a small molecule at a reactor's pressure can be far slower, and a surface far faster. The rates aren't checked against measurements, and an error of 10 kJ/mol changes one 8-fold at 300 °C. The methods share their entropies, whose error can be tenfold too, and isn't in the spread.", "200 °C": {"log10_of_the_rate_per_s": {"ωB97M-V": 12.0, "PBE0-D3(BJ)": 13.0, "r²SCAN-D4": 12.4, "ωB97M(2)": 12.0}, "spread_across_methods_in_powers_of_ten": 1.0, "at the cap that kT/h sets": ["PBE0-D3(BJ)"], "in_ωB97M-V": {"set_by": "the products' parting", "ΔH_kJ_per_mol": 50, "log10_of_the_prefactor_of_exp(−ΔH/RT)_per_s": 17.5}}, "300 °C": {"log10_of_the_rate_per_s": {"ωB97M-V": 13.1, "PBE0-D3(BJ)": 13.1, "r²SCAN-D4": 13.1, "ωB97M(2)": 13.0}, "spread_across_methods_in_powers_of_ten": 0.1, "at the cap that kT/h sets": ["PBE0-D3(BJ)", "r²SCAN-D4"], "in_ωB97M-V": {"set_by": "the products' parting", "ΔH_kJ_per_mol": 48, "log10_of_the_prefactor_of_exp(−ΔH/RT)_per_s": 17.5}}, "400 °C": "In every method it's at the cap that kT/h sets, 10^13.1 per s, so the energies don't limit it."}, "species": [{"species": "Zn(acac)2(NMe3)", "name": "bis(acetylacetonato)(trimethylamine)zinc", "formula": "C13H23NO4Zn", "spin": "singlet", "starts_relaxed": {"by the learned potential": 48, "by DFT, until clearly higher": 3}, "in_PBE0-D3(BJ)": {"bonds_to_the_centre": [{"ligand": "acac", "count": 2, "binds": "by 2 of its 2 possible donor atoms", "distances_Å": {"Zn–O": [2.011, 2.026]}, "sum_of_those_bonds'_orders": 0.36, "ligand's_intrinsic_charge_e": -0.79}, {"ligand": "NMe3", "count": 1, "distances_Å": {"Zn–N": 2.146}, "bond_order": 0.15, "relaxed_force_constant_N_per_m": 75, "ligand's_intrinsic_charge_e": 0.07}], "angles_degrees": {"N–Zn–O": [97, 99, 101, 103], "O–Zn–O": [87, 88, 89, 158, 162]}, "centre's_charge_e": {"intrinsic": 1.52, "Bader": 1.38}, "dipole_moment_D": 2.51, "highest_filled_level_eV": -6.15, "orbital_gap_eV": 5.34, "zero_point_energy_kJ_per_mol": 913.9, "entropy_at_298_K_J_per_mol_K": 692, "strongest_harmonic_infrared_bands_[cm⁻¹,km/mol]": [[1458, 212], [1541, 333], [1573, 876], [1660, 1162], [3008, 185]], "atoms_Å": "Zn 0.000 0.000 0.000; C 3.519 2.272 1.052; C 2.369 1.768 0.225; O 1.651 0.887 0.769; C 2.181 2.297 -1.058; C 1.138 1.937 -1.920; C 1.051 2.601 -3.266; O 0.239 1.088 -1.674; H 3.125 2.713 1.971; H 4.125 3.009 0.529; H 4.146 1.429 1.347; H 2.877 3.049 -1.399; H 1.852 3.318 -3.435; H 1.078 1.835 -4.044; H 0.087 3.106 -3.350; C -1.862 -0.995 3.755; C -1.728 -0.751 2.277; O -0.577 -0.420 1.883; C -2.858 -0.902 1.465; C -2.879 -0.679 0.082; C -4.175 -0.859 -0.659; O -1.893 -0.334 -0.621; H -2.864 -1.308 4.041; H -1.140 -1.755 4.060; H -1.603 -0.078 4.288; H -3.784 -1.190 1.942; H -4.038 -1.609 -1.441; H -4.995 -1.160 -0.009; H -4.431 0.078 -1.157; C 1.732 -2.293 0.649; N 0.933 -1.867 -0.499; C -0.092 -2.864 -0.795; C 1.793 -1.665 -1.662; H 2.240 -3.243 0.438; H 1.084 -2.410 1.516; H 2.469 -1.526 0.880; H -0.742 -2.985 0.071; H 0.364 -3.832 -1.040; H -0.698 -2.526 -1.634; H 2.311 -2.595 -1.933; H 1.193 -1.327 -2.505; H 2.534 -0.897 -1.438"}}, {"species": "Zn(acac)2", "name": "bis(acetylacetonato)zinc", "formula": "C10H14O4Zn", "spin": "singlet", "starts_relaxed": {"by the learned potential": 32, "by DFT, until clearly higher": 1}, "in_PBE0-D3(BJ)": {"bonds_to_the_centre": [{"ligand": "acac", "count": 2, "binds": "by 2 of its 2 possible donor atoms", "distances_Å": {"Zn–O": [1.937, 1.938]}, "sum_of_those_bonds'_orders": 0.42, "ligand's_intrinsic_charge_e": -0.77}], "angles_degrees": {"O–Zn–O": [97, 116]}, "centre's_charge_e": {"intrinsic": 1.53, "Bader": 1.39}, "dipole_moment_D": 0.0, "highest_filled_level_eV": -6.66, "orbital_gap_eV": 5.4, "zero_point_energy_kJ_per_mol": 592.5, "entropy_at_298_K_J_per_mol_K": 556, "strongest_harmonic_infrared_bands_[cm⁻¹,km/mol]": [[1449, 467], [1474, 150], [1509, 410], [1575, 941], [1645, 1249]], "atoms_Å": "Zn 0.000 0.000 0.000; C -3.290 -1.869 1.816; C -2.188 -0.886 1.556; O -1.479 -1.131 0.536; C -2.027 0.196 2.430; C -1.056 1.200 2.333; C -1.033 2.287 3.365; O -0.166 1.290 1.436; H -2.858 -2.865 1.930; H -3.947 -1.903 0.944; H -3.874 -1.622 2.700; H -2.718 0.263 3.258; H -1.147 3.251 2.867; H -1.812 2.171 4.115; H -0.056 2.292 3.852; C 3.704 -1.571 -1.196; C 2.396 -0.840 -1.245; O 1.721 -0.873 -0.173; C 2.026 -0.195 -2.431; C 0.846 0.528 -2.646; C 0.616 1.155 -3.988; O -0.078 0.715 -1.800; H 4.316 -1.150 -0.395; H 3.518 -2.616 -0.940; H 4.250 -1.519 -2.135; H 2.716 -0.262 -3.259; H 0.484 2.231 -3.859; H 1.431 0.969 -4.685; H -0.316 0.767 -4.406"}}, {"species": "NMe3", "name": "trimethylamine", "formula": "C3H9N", "smiles": "CN(C)C", "spin": "singlet"}], "run_times": ["search over shapes, conformers and spins, with the learned potential OrbMol-v2, 3 runs (13 to 42 atoms): 18 to 407 s each on 4 vCPUs (AMD EPYC).", "PBE0-D3(BJ) relaxations and vibrations, in the DFT code, 2 runs (29 to 42 atoms): 352 to 869 s each on 16 vCPUs (AMD EPYC).", "single points in four functionals, with PBE0's charges and bond orders, in the DFT code, 2 runs (29 to 42 atoms): 192 to 498 s each on 16 vCPUs (AMD EPYC).", "PBE0-D3(BJ) relaxations and vibrations, in the DFT code (13 atoms): 19 s on 4 vCPUs (AMD EPYC).", "single points in four functionals, with PBE0's charges and bond orders, in the DFT code (13 atoms): 40 s on 4 vCPUs (AMD EPYC).", "PBE0-D3(BJ) single points of the two unrelaxed fragments, in the DFT code (29 atoms): 25 s on 16 vCPUs (AMD EPYC)."]}